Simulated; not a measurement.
{"material": "amorphous SiO₂/largely crystalline HfO₂ with an oxide layer of 75% Tb and 25% Pr", "family": "dipole layers between amorphous silica and largely crystalline hafnia", "design": {"dopant": "Pr", "codopant": "Tb", "share": 75}, "added_cations_1e14_per_cm2": {"Pr": 1.81, "Tb": 5.44}, "method": "Learned potentials made this structure. NEP89 quenched the two films, and PET-MAD relaxed them, and then, with every mass set to 25 u, melted the middle of the stack at 5000 K, held it at 3200 K for 4.5 ps, cooled it to 1400 K in 9 ps and then to 100 K, and relaxed it. r²SCAN in our DFT code at 500 eV (PAW, Γ point, dipole correction) then relaxed it for up to 12 steps, towards 0.12 eV/Å. Atoms tagged 0 stayed where the potentials put them, and those tagged 2 moved as one body. The undoped stacks' and crystalline oxides' values were calculated beforehand in our DFT code, with the same PAW files. A threshold shift is the vacuum step of a blank, which is the same stack with a layer of HfO₂, less this stack's. The learned potential is poor for open 4f shells, so it melted La in place of Pr, and only the DFT relaxation tells the two apart. There Pr is trivalent, with its 4f electrons held in the core, so their levels are left out of the gap. The learned potential is poor for open 4f shells, so it melted Y in place of Tb, and only the DFT relaxation tells the two apart. There Tb is trivalent, with its 4f electrons held in the core, so their levels are left out of the gap.", "check_against_measurements": "This method missed its check: for six elements, differences between mean shifts were 0.32 V off, where 0.25 was allowed and predicting no change gives 0.44. That supports a large change's direction, and not its size. The other quantities are unchecked. No measured shift was compared for Pr. No measured shift was compared for Tb.", "limits": "There is no silicon channel, gate metal or fixed charge, and the layer was put at the interface by hand. The potentials have no explicit long-range electrostatics. PET-MAD's energies favour large dipoles more than r²SCAN's do, so it probably exaggerates differences between layers. The slab's free faces can set its gap. The melt's height is fixed by an assumed volume for each oxide, which the added thickness mostly repeats.", "note": "This is one small glass. Its step scatters from glass to glass by 0.6 to 1.2 V, depending on the layer, so only the mean of many is a prediction. A state's shares are as our DFT code divides it among the atoms, and another division would give other shares.", "caution": "Some of these results are doubtful; see the notes after them.", "zero_of_the_shifts": "The blank only adds HfO₂ to HfO₂, which should shift nothing, yet its vacuum step lies 0.26 ± 0.05 V from that of the stack with no layer, for an unknown cause. So the zero of these shifts is unsure by about that much, and those from the blank were mostly more negative than the measured ones.", "threshold_shift_of_all_cells_V": {"mean": -0.464, "standard_error": 0.074, "cells": 128, "mean_from_the_stack_with_no_layer": -0.199}, "r2SCAN": {"vacuum_step_hafnia_less_silica_eV": -0.863, "slab_gap_eV": 4.069, "highest_filled_state_shares": {"O": 0.95, "Si": 0.0, "Hf": 0.05, "Pr": 0.0, "Tb": 0.0}, "lowest_empty_state_shares": {"O": 0.57, "Si": 0.06, "Hf": 0.21, "Pr": 0.05, "Tb": 0.12}, "threshold_shift_V": -0.413, "largest_force_left_eV_per_angstrom": 0.1, "dopants": {"Pr": {"effective_coordination_number": 5.97, "oxygen_bond_angstrom": 2.484, "share_of_its_oxygens_on_Si": 0.46, "share_of_its_oxygens_on_Hf": 0.85}, "Tb": {"effective_coordination_number": 4.77, "oxygen_bond_angstrom": 2.235, "share_of_its_oxygens_on_Si": 0.55, "share_of_its_oxygens_on_Hf": 0.55}}, "Si_O_Si_bridges": 39, "oxygens_on_one_Si": 18, "O_O_bonds": 0}, "structure_from_the_learned_potentials": {"cell_angstrom": [10.5, 10.5, 30.0], "elements": "O O O O O O Si O Si Si Si O O O O O Si Si Si O O O O O O Si Si Si O O O Si O O O O Si O O O O Si O O O O Si Si O O Si Si O O Si O O O O O Si Si Si Si O O O Si O O O Si O O Hf O O Hf Hf Hf O O O Hf O O O O Hf O O O Hf O O Hf O O O O Hf O Hf O O Hf O O O O O O Hf Hf Hf O Hf Hf O O O Hf Hf O Hf O O O Hf O Hf O O O O O O O O Hf Hf O O Hf Pr O Pr Tb O O O O Tb Tb O Tb O Tb O O O O Tb O", "tags": "01000110010010111010110110011101111010000110111101110000110000011010101022221112112112212212212122211122122221112211111112221112121121212122221111111111111111111111", "positions_angstrom": [[2.609, 7.785, 8.516], [1.258, 5.417, 12.62], [5.663, 5.964, 8.732], [4.306, 8.141, 6.567], [8.296, 1.01, 6.404], [9.412, 7.353, 11.945], [1.017, 2.623, 14.616], [8.242, 5.737, 7.728], [5.286, 4.387, 8.666], [3.684, 2.28, 16.116], [10.488, 8.053, 6.681], [6.395, 3.799, 7.657], [4.176, 2.982, 12.394], [2.153, 3.563, 5.947], [5.32, 3.853, 10.172], [1.192, 9.582, 9.888], [2.282, 6.34, 11.736], [8.825, 5.439, 6.241], [1.292, 8.034, 9.359], [3.838, 4.085, 8.004], [4.12, 1.194, 9.968], [2.588, 7.565, 12.761], [0.274, 1.742, 6.237], [6.389, 0.086, 10.641], [7.317, 2.451, 17.436], [6.728, 1.001, 6.734], [0.624, 3.317, 6.482], [4.68, 8.451, 17.842], [7.814, 7.167, 9.957], [9.208, 9.696, 10.502], [6.477, 1.127, 8.362], [5.407, 0.466, 9.41], [5.119, 2.63, 15.446], [7.261, 8.623, 12.0], [9.29, 4.667, 13.064], [6.797, 8.0, 7.751], [0.793, 3.228, 9.652], [1.538, 8.068, 6.163], [9.853, 0.628, 8.432], [2.889, 5.972, 6.492], [6.051, 10.086, 6.31], [3.405, 9.008, 12.987], [0.507, 1.564, 10.31], [4.785, 4.361, 5.587], [3.886, 8.776, 14.521], [2.244, 3.389, 10.233], [4.721, 4.301, 11.615], [10.401, 0.093, 9.826], [9.567, 6.902, 5.943], [10.294, 4.041, 10.687], [6.14, 9.818, 12.034], [8.539, 8.287, 11.009], [9.976, 4.324, 5.912], [4.895, 9.647, 8.632], [7.15, 6.618, 8.545], [6.222, 2.207, 5.75], [2.934, 6.598, 15.931], [1.427, 6.908, 10.503], [7.487, 4.775, 5.478], [0.604, 3.731, 8.036], [3.409, 4.463, 6.47], [5.507, 8.925, 7.313], [6.265, 3.812, 6.036], [0.102, 4.243, 12.288], [3.199, 8.943, 17.635], [0.049, 7.833, 8.333], [8.152, 10.383, 16.245], [2.859, 7.511, 6.932], [3.225, 3.414, 17.114], [9.984, 9.557, 6.332], [6.243, 0.389, 13.212], [9.77, 0.587, 6.825], [8.814, 3.597, 22.508], [1.821, 8.848, 22.515], [7.064, 10.262, 22.993], [3.564, 1.202, 24.522], [0.068, 4.809, 20.957], [0.111, 0.798, 19.236], [1.664, 3.64, 20.401], [5.316, 2.349, 24.096], [7.44, 5.81, 16.98], [6.037, 4.672, 12.512], [3.57, 8.893, 24.473], [8.685, 8.929, 20.283], [7.044, 7.497, 20.479], [1.817, 6.126, 22.705], [7.067, 6.453, 24.517], [7.692, 3.125, 15.01], [7.066, 5.012, 22.992], [1.817, 3.598, 22.51], [7.087, 4.878, 20.805], [5.319, 3.595, 22.509], [3.565, 10.261, 22.996], [8.704, 7.655, 18.661], [8.816, 8.846, 22.511], [8.756, 1.679, 16.104], [0.068, 6.452, 24.519], [5.315, 0.874, 22.707], [7.066, 1.203, 24.518], [3.77, 0.856, 16.87], [4.956, 7.068, 15.111], [5.662, 8.051, 16.643], [8.815, 2.35, 24.093], [3.567, 3.644, 24.467], [0.271, 8.38, 15.259], [1.818, 7.597, 24.097], [1.816, 0.876, 22.707], [0.066, 1.204, 24.52], [3.568, 6.451, 24.518], [4.812, 1.836, 19.378], [3.742, 9.926, 20.679], [10.437, 9.942, 20.772], [0.066, 10.263, 22.996], [3.566, 5.012, 22.991], [7.388, 6.058, 19.004], [10.161, 6.07, 16.493], [5.439, 3.485, 20.298], [6.546, 4.075, 16.51], [1.513, 4.725, 18.627], [10.354, 2.36, 20.456], [3.678, 5.559, 11.484], [5.317, 7.598, 24.093], [1.816, 2.349, 24.095], [0.065, 8.894, 24.471], [5.39, 8.675, 20.512], [1.387, 0.027, 17.986], [7.236, 2.373, 20.326], [8.816, 0.873, 22.705], [10.486, 4.398, 17.437], [5.314, 8.846, 22.508], [3.322, 0.418, 18.883], [8.796, 10.428, 18.909], [5.317, 6.124, 22.703], [6.81, 7.04, 14.392], [7.064, 8.895, 24.468], [5.402, 9.691, 18.645], [7.066, 3.646, 24.469], [3.578, 4.405, 20.671], [0.063, 3.645, 24.466], [0.066, 5.013, 22.992], [8.817, 7.598, 24.096], [8.817, 6.125, 22.705], [8.936, 4.723, 18.814], [8.826, 3.596, 20.492], [8.586, 7.996, 16.254], [4.752, 7.267, 18.99], [1.882, 9.93, 15.762], [6.092, 2.475, 13.555], [2.094, 1.788, 19.684], [2.525, 2.027, 14.925], [2.494, 10.306, 12.854], [10.02, 2.338, 17.609], [3.58, 5.368, 17.716], [7.739, 6.12, 12.699], [4.709, 9.011, 12.019], [6.818, 0.886, 18.792], [0.759, 3.978, 15.468], [2.693, 1.605, 11.435], [5.022, 5.24, 15.903], [5.718, 4.575, 18.554], [0.886, 2.93, 12.98], [0.001, 1.424, 14.986], [1.078, 6.408, 14.895], [6.966, 10.015, 20.803]]}, "structure_after_r2SCAN": {"cell_angstrom": [10.5, 10.5, 30.0], "elements": "O O O O O O Si O Si Si Si O O O O O Si Si Si O O O O O O Si Si Si O O O Si O O O O Si O O O O Si O O O O Si Si O O Si Si O O Si O O O O O Si Si Si Si O O O Si O O O Si O O Hf O O Hf Hf Hf O O O Hf O O O O Hf O O O Hf O O Hf O O O O Hf O Hf O O Hf O O O O O O Hf Hf Hf O Hf Hf O O O Hf Hf O Hf O O O Hf O Hf O O O O O O O O Hf Hf O O Hf Pr O Pr Tb O O O O Tb Tb O Tb O Tb O O O O Tb O", "tags": "01000110010010111010110110011101111010000110111101110000110000011010101022221112112112212212212122211122122221112211111112221112121121212122221111111111111111111111", "positions_angstrom": [[2.609, 7.785, 8.516], [1.314, 5.418, 12.6], [5.663, 5.964, 8.732], [4.306, 8.141, 6.567], [8.296, 1.01, 6.404], [9.43, 7.376, 11.927], [0.897, 2.643, 14.661], [8.242, 5.737, 7.728], [5.286, 4.387, 8.666], [3.562, 2.302, 16.154], [10.488, 8.053, 6.681], [6.395, 3.799, 7.657], [4.132, 3.057, 12.398], [2.153, 3.563, 5.947], [5.325, 3.848, 10.167], [1.197, 9.601, 9.863], [2.311, 6.372, 11.729], [8.825, 5.439, 6.241], [1.293, 8.046, 9.358], [3.838, 4.085, 8.004], [4.133, 1.205, 9.978], [2.632, 7.592, 12.75], [0.274, 1.742, 6.237], [6.39, 0.073, 10.64], [7.185, 2.54, 17.432], [6.728, 1.001, 6.734], [0.624, 3.317, 6.482], [4.563, 8.503, 17.823], [7.814, 7.188, 9.949], [9.217, 9.722, 10.507], [6.477, 1.127, 8.362], [5.41, 0.463, 9.416], [4.984, 2.676, 15.459], [7.276, 8.643, 12.007], [9.354, 4.802, 13.132], [6.797, 8.0, 7.751], [0.778, 3.258, 9.664], [1.538, 8.068, 6.163], [9.853, 0.628, 8.432], [2.889, 5.972, 6.492], [6.051, 10.086, 6.31], [3.368, 9.07, 13.005], [0.514, 1.591, 10.292], [4.785, 4.361, 5.587], [3.755, 8.894, 14.571], [2.229, 3.447, 10.232], [4.725, 4.339, 11.597], [10.408, 0.114, 9.828], [9.567, 6.902, 5.943], [10.277, 4.055, 10.717], [6.164, 9.848, 12.06], [8.547, 8.306, 11.001], [9.976, 4.324, 5.912], [4.895, 9.647, 8.632], [7.15, 6.618, 8.545], [6.222, 2.207, 5.75], [2.755, 6.653, 15.869], [1.432, 6.939, 10.513], [7.487, 4.775, 5.478], [0.604, 3.731, 8.036], [3.409, 4.463, 6.47], [5.507, 8.925, 7.313], [6.265, 3.812, 6.036], [0.113, 4.288, 12.312], [3.05, 8.916, 17.649], [0.049, 7.833, 8.333], [7.981, 10.466, 16.282], [2.859, 7.511, 6.932], [3.101, 3.447, 17.138], [9.984, 9.557, 6.332], [6.303, 0.429, 13.224], [9.77, 0.587, 6.825], [8.595, 3.631, 22.516], [1.602, 8.882, 22.523], [6.845, 10.295, 23.002], [3.345, 1.236, 24.53], [-0.143, 4.87, 20.958], [-0.064, 0.854, 19.238], [1.452, 3.697, 20.403], [5.097, 2.382, 24.104], [7.231, 5.91, 16.995], [6.047, 4.692, 12.487], [3.351, 8.927, 24.482], [8.499, 9.002, 20.301], [6.88, 7.554, 20.558], [1.598, 6.16, 22.714], [6.848, 6.486, 24.526], [7.575, 3.251, 15.027], [6.847, 5.045, 23.0], [1.598, 3.632, 22.519], [6.864, 4.946, 20.811], [5.1, 3.629, 22.518], [3.346, 10.294, 23.005], [8.454, 7.75, 18.663], [8.597, 8.88, 22.52], [8.606, 1.744, 16.11], [-0.151, 6.486, 24.528], [5.096, 0.908, 22.716], [6.848, 1.237, 24.526], [3.665, 0.881, 16.914], [4.818, 7.131, 15.093], [5.525, 8.159, 16.59], [8.596, 2.383, 24.101], [3.348, 3.677, 24.476], [0.115, 8.432, 15.3], [1.599, 7.631, 24.106], [1.598, 0.909, 22.715], [-0.153, 1.237, 24.528], [3.349, 6.484, 24.526], [4.607, 1.881, 19.415], [3.549, 9.938, 20.684], [10.244, 10.007, 20.791], [-0.153, 10.296, 23.004], [3.348, 5.045, 23.0], [7.128, 6.152, 19.031], [9.938, 6.102, 16.46], [5.225, 3.54, 20.303], [6.38, 4.164, 16.536], [1.3, 4.76, 18.608], [10.136, 2.44, 20.416], [3.714, 5.616, 11.435], [5.098, 7.632, 24.102], [1.597, 2.382, 24.104], [-0.154, 8.928, 24.479], [5.228, 8.722, 20.524], [1.236, 0.077, 17.995], [7.026, 2.452, 20.314], [8.597, 0.906, 22.714], [10.257, 4.453, 17.446], [5.096, 8.88, 22.517], [3.141, 0.462, 18.923], [8.617, 10.496, 18.938], [5.098, 6.157, 22.711], [6.687, 7.092, 14.387], [6.845, 8.928, 24.476], [5.23, 9.738, 18.659], [6.847, 3.679, 24.478], [3.364, 4.467, 20.681], [-0.156, 3.679, 24.475], [-0.153, 5.047, 23.001], [8.598, 7.632, 24.105], [8.598, 6.159, 22.714], [8.708, 4.809, 18.814], [8.613, 3.678, 20.494], [8.419, 8.054, 16.293], [4.734, 7.278, 18.928], [1.786, 9.945, 15.799], [6.032, 2.519, 13.587], [1.9, 1.819, 19.741], [2.396, 2.018, 14.973], [2.424, 10.332, 12.804], [9.858, 2.383, 17.619], [3.37, 5.447, 17.7], [7.712, 6.171, 12.735], [4.721, 9.067, 12.1], [6.636, 0.959, 18.772], [0.628, 3.996, 15.51], [2.687, 1.65, 11.448], [4.859, 5.323, 15.893], [5.519, 4.603, 18.543], [0.82, 2.95, 13.018], [-0.131, 1.448, 15.014], [0.87, 6.444, 14.857], [6.764, 10.076, 20.814]]}, "notes_on_the_results": {"known_limit": "Where our DFT code holds a lanthanide's 4f shell in the core, it uses pslibrary's PAW files with an added f projector. That projector was set by agreement with VASP, so a repeat in VASP isn't wholly independent. "}, "run_times": ["melt and quench of 2 cells with the learned potential PET-MAD, 64 runs (164 atoms): 2,642 to 5,636 s each on 4 vCPUs (AMD EPYC, Intel Xeon).", "r²SCAN relaxation in our DFT code, 128 runs (164 atoms): 145 to 1,518 s each on 16 vCPUs (AMD EPYC, Intel Xeon).", "HSE06 single point in our DFT code, 4 runs (164 atoms): 459 to 726 s each on 16 vCPUs (AMD EPYC)."]}